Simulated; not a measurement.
{"formula": "HfPtSn", "space_group": "F-43m", "property": "relaxed structure and ground state", "method": {"name": "PBEsol", "program": "VASP 6.6.1", "in_general": "The crystal is relaxed with density functional theory in VASP, a plane-wave PAW code, using PBEsol, a GGA functional, with spin. DFT starts from a learned potential's guess (PET-MAD or PET-OMat) where that lies near the starting structure, and from the starting structure too where the guess goes far. A few collinear magnetic orders are tried wherever a moment survives, and the relaxation keeps the starting symmetry unless such an order lowers it. All this is at 0 K, for perfectly ordered crystals, without zero-point energy, spin–orbit coupling, a Hubbard U or long-range dispersion forces. VASP gives the energies, forces and stresses, and our own optimiser moves the atoms and the cell, with the stress corrected for the finite cutoff."}, "structure": {"cell": {"a": 6.306}, "sites": [["Hf", "4a", 0, 0, 0], ["Pt", "4c", 0.25, 0.25, 0.25], ["Sn", "4b", 0.5, 0.5, 0.5]], "relaxed_in": "PBEsol", "starting_structure": "a calculated one from the Open Quantum Materials Database", "before_relaxation": {"space_group": "F-43m", "cell": {"a": 6.37}, "sites": [["Hf", "4a", 0, 0, 0], ["Pt", "4c", 0.25, 0.25, 0.25], ["Sn", "4b", 0.5, 0.5, 0.5]]}}, "values": {"volume_Å3_per_atom": 20.9, "density_g_per_cm3": 13.04, "formation_energy_eV_per_atom": -0.997, "band_gap_eV": 0.92, "least_direct_gap_eV": 1.87, "magnetic_order": "none"}, "notes_on_the_results": {"notes": ["Relaxed HfPtSn: space group F-43m, 3 atoms in the primitive cell, 20.90 Å³ per atom, 13.04 g/cm³", "Neighbours: Hf has 4 Pt at 2.73 Å and 6 Sn at 3.15 Å. Pt has 4 Sn at 2.73 Å and 4 Hf at 2.73 Å. Sn has 4 Pt at 2.73 Å and 6 Hf at 3.15 Å.", "Formation energy: −0.997 eV per atom, from hcp Hf (space group P6_3/mmc), fcc Pt (space group Fm-3m) and white Sn (space group I4_1/amd; PBEsol puts this form 30 meV per atom lower than grey Sn).", "Magnetism: no moments survive from a start with parallel spins.", "Band gap (PBEsol): 0.92 eV, indirect, from Γ to X. The least direct gap is 1.87 eV, at X."]}, "run_times": {"this_calculation": ["The learned potential PET-MAD, first guess at the structure, which DFT may not use (3 atoms): 14 s on 4 vCPUs (AMD EPYC).", "VASP, PBEsol single point, 2 runs (3 atoms): 11 s (4×4×4 k-mesh, spin-polarised, light settings) and 14 s (7×7×7 k-mesh) on 16 vCPUs.", "The learned potential PET-OMat, finite-difference Hessian to precondition DFT's relaxation (3 atoms): 10 s on 4 vCPUs (AMD EPYC).", "VASP, PBEsol relaxation (3 atoms, 5×5×5 k-mesh, 3 steps): 23 s on 16 vCPUs (Intel Xeon).", "VASP, PBEsol single point with band energies (3 atoms, 7×7×7 k-mesh, bands at 107 k-points): 27 s on 16 vCPUs (Intel Xeon).", "Together these used 22 vCPU-minutes."]}}